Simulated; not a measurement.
{"series": "dissociative adsorption, as the site's atoms change (reaction: SbH₃(g) → SbH₂* + H*; crystal: Si; face: (001)-2×1; cover of the other sites: H; site: the two atoms of one dimer)", "what_changes": "the site's atoms", "about": "These values are gathered from the members' own records, and the series may have further members that aren't given here. A pair of members is compared in the methods that have both. The methods disagree on it if two put it in opposite orders, each by more than any stated margin, and it's otherwise too close to tell if one is within that margin. Signs are counted likewise. A percentage is null where the mean size is within the margin. Agreement between methods doesn't show that they're right.", "quantities": [{"quantity": "the barrier from the lowest earlier minimum on the surface to the saddle, in eV"}, {"quantity": "the largest rise on the whole way from the reactants to the products, any desorption included, in eV"}, {"quantity": "the saddle's energy from the gas, in eV"}, {"quantity": "the adsorption energy, in eV", "methods_and_checks": ["Plane-wave PAW DFT on slabs in the DFT code, with no zero-point terms. A learned potential proposed the structures, r²SCAN+rVV10 converged them, and any other method is a single point on those. This sort of step missed our check against measurements. Against 3 measured activation energies of hydrides' and HCl's sticking on Si(001) and Ge(001), with zero-point terms added and the lowest of our mechanisms for each, r²SCAN+rVV10 was off by 0.33 eV on average (98% of their mean size), and too low in each. On the same structures the error was 0.26 eV (77%) in HSE06-D3(BJ), 0.21 eV (62%) in rev-vdW-DF2, 0.19 eV (57%) in RPBE. An apparent activation energy of sticking is only a rough measure of the saddle's energy from the gas. RPBE has no dispersion term, so can put a state that dispersion binds, as it does a large adsorbed molecule, far too high. The methods' agreement is therefore also counted without it. A value “on a cluster” is a hybrid's on the slab, corrected to the named method on a cluster that is cut from it, and so isn't independent of that hybrid's."], "members": [{"member": "at the two atoms of one dimer (bare Ge and bare Ge)", "r²SCAN+rVV10": -0.77, "CCSD(T) on a cluster": -0.83, "HSE06-D3(BJ)": -0.98, "rev-vdW-DF2": -0.66, "RPBE": -0.2, "ωB97M-V on a cluster": -0.89}, {"member": "at the two atoms of one dimer (bare Si and bare Ge)", "r²SCAN+rVV10": -0.84, "CCSD(T) on a cluster": -0.85, "HSE06-D3(BJ)": -1.07, "rev-vdW-DF2": -0.72, "RPBE": -0.31, "ωB97M-V": -0.91}, {"member": "at the two atoms of one dimer (bare Si and bare Si)", "r²SCAN+rVV10": -0.76, "CCSD(T) on a cluster": -0.79, "HSE06-D3(BJ)": -1.0, "rev-vdW-DF2": -0.66, "RPBE": -0.26, "ωB97M-V on a cluster": -0.88}], "agreement": {"margin": 0.03, "all methods but CCSD(T) on a cluster and RPBE and ωB97M-V on a cluster": {"on_each_member's_sign": {"agree": 3, "disagree": 0}, "on_each_pair's_order": {"agree": 2, "disagree": 0, "too_close_to_tell": 1}}, "all methods": {"on_each_member's_sign": {"agree": 3, "disagree": 0}, "on_each_pair's_order": {"agree": 1, "disagree": 1, "too_close_to_tell": 1}}, "HSE06-D3(BJ) against r²SCAN+rVV10": {"on_each_member's_sign": {"agree": 3, "disagree": 0}, "on_each_pair's_order": {"agree": 2, "disagree": 0, "too_close_to_tell": 1}, "mean_difference": -0.227, "mean_absolute_difference_as_percent_of_the_mean_size": 28.7, "mean_absolute_difference_in_changes_between_members_as_percent_of_their_mean_size": 37.5}, "rev-vdW-DF2 against r²SCAN+rVV10": {"on_each_member's_sign": {"agree": 3, "disagree": 0}, "on_each_pair's_order": {"agree": 2, "disagree": 0, "too_close_to_tell": 1}, "mean_difference": 0.11, "mean_absolute_difference_as_percent_of_the_mean_size": 13.9, "mean_absolute_difference_in_changes_between_members_as_percent_of_their_mean_size": 25.0}, "CCSD(T) on a cluster against r²SCAN+rVV10": {"on_each_member's_sign": {"agree": 3, "disagree": 0}, "on_each_pair's_order": {"agree": 1, "disagree": 0, "too_close_to_tell": 2}, "mean_difference": -0.0333, "mean_absolute_difference_as_percent_of_the_mean_size": 4.2, "mean_absolute_difference_in_changes_between_members_as_percent_of_their_mean_size": 62.5}, "RPBE against r²SCAN+rVV10": {"on_each_member's_sign": {"agree": 3, "disagree": 0}, "on_each_pair's_order": {"agree": 2, "disagree": 0, "too_close_to_tell": 1}, "mean_difference": 0.533, "mean_absolute_difference_as_percent_of_the_mean_size": 67.5, "mean_absolute_difference_in_changes_between_members_as_percent_of_their_mean_size": 87.5}, "ωB97M-V on a cluster against r²SCAN+rVV10": {"on_each_member's_sign": {"agree": 2, "disagree": 0}, "on_each_pair's_order": {"agree": 0, "disagree": 0, "too_close_to_tell": 1}, "mean_difference": -0.12, "mean_absolute_difference_as_percent_of_the_mean_size": 15.7, "mean_absolute_difference_in_changes_between_members_as_percent_of_their_mean_size": null}}}, {"quantity": "the reaction energy, in eV", "methods_and_checks": ["Plane-wave PAW DFT on slabs in the DFT code, with no zero-point terms. A learned potential proposed the structures, r²SCAN+rVV10 converged them, and any other method is a single point on those. This sort of step missed our check against measurements. Against 3 measured activation energies of hydrides' and HCl's sticking on Si(001) and Ge(001), with zero-point terms added and the lowest of our mechanisms for each, r²SCAN+rVV10 was off by 0.33 eV on average (98% of their mean size), and too low in each. On the same structures the error was 0.26 eV (77%) in HSE06-D3(BJ), 0.21 eV (62%) in rev-vdW-DF2, 0.19 eV (57%) in RPBE. An apparent activation energy of sticking is only a rough measure of the saddle's energy from the gas. RPBE has no dispersion term, so can put a state that dispersion binds, as it does a large adsorbed molecule, far too high. The methods' agreement is therefore also counted without it. A value “on a cluster” is a hybrid's on the slab, corrected to the named method on a cluster that is cut from it, and so isn't independent of that hybrid's."], "members": [{"member": "at the two atoms of one dimer (bare Ge and bare Ge)", "r²SCAN+rVV10": -2.24, "CCSD(T) on a cluster": -2.33, "HSE06-D3(BJ)": -2.37, "rev-vdW-DF2": -1.92, "RPBE": -1.48, "ωB97M-V on a cluster": -2.33}, {"member": "at the two atoms of one dimer (bare Si and bare Ge)", "r²SCAN+rVV10": -2.55, "CCSD(T) on a cluster": -2.65, "HSE06-D3(BJ)": -2.68, "rev-vdW-DF2": -2.26, "RPBE": -1.82, "ωB97M-V": -2.65}, {"member": "at the two atoms of one dimer (bare Si and bare Si)", "r²SCAN+rVV10": -2.78, "CCSD(T) on a cluster": -2.83, "HSE06-D3(BJ)": -2.91, "rev-vdW-DF2": -2.54, "RPBE": -2.13, "ωB97M-V on a cluster": -2.87}], "agreement": {"margin": 0.03, "all methods but CCSD(T) on a cluster and RPBE and ωB97M-V on a cluster": {"on_each_member's_sign": {"agree": 3, "disagree": 0}, "on_each_pair's_order": {"agree": 3, "disagree": 0}}, "all methods": {"on_each_member's_sign": {"agree": 3, "disagree": 0}, "on_each_pair's_order": {"agree": 3, "disagree": 0}}, "HSE06-D3(BJ) against r²SCAN+rVV10": {"on_each_member's_sign": {"agree": 3, "disagree": 0}, "on_each_pair's_order": {"agree": 3, "disagree": 0}, "mean_difference": -0.13, "mean_absolute_difference_as_percent_of_the_mean_size": 5.2, "mean_absolute_difference_in_changes_between_members_as_percent_of_their_mean_size": 0.0}, "rev-vdW-DF2 against r²SCAN+rVV10": {"on_each_member's_sign": {"agree": 3, "disagree": 0}, "on_each_pair's_order": {"agree": 3, "disagree": 0}, "mean_difference": 0.283, "mean_absolute_difference_as_percent_of_the_mean_size": 11.2, "mean_absolute_difference_in_changes_between_members_as_percent_of_their_mean_size": 14.8}, "CCSD(T) on a cluster against r²SCAN+rVV10": {"on_each_member's_sign": {"agree": 3, "disagree": 0}, "on_each_pair's_order": {"agree": 3, "disagree": 0}, "mean_difference": -0.08, "mean_absolute_difference_as_percent_of_the_mean_size": 3.2, "mean_absolute_difference_in_changes_between_members_as_percent_of_their_mean_size": 9.3}, "RPBE against r²SCAN+rVV10": {"on_each_member's_sign": {"agree": 3, "disagree": 0}, "on_each_pair's_order": {"agree": 3, "disagree": 0}, "mean_difference": 0.713, "mean_absolute_difference_as_percent_of_the_mean_size": 28.3, "mean_absolute_difference_in_changes_between_members_as_percent_of_their_mean_size": 20.4}, "ωB97M-V on a cluster against r²SCAN+rVV10": {"on_each_member's_sign": {"agree": 2, "disagree": 0}, "on_each_pair's_order": {"agree": 1, "disagree": 0}, "mean_difference": -0.09, "mean_absolute_difference_as_percent_of_the_mean_size": 3.6, "mean_absolute_difference_in_changes_between_members_as_percent_of_their_mean_size": 0.0}}}]}